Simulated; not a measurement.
{"material": "amorphous In₃₈Al₂₉Sn₁₇Ga₁₆ oxide", "family": "amorphous oxide semiconductors", "design": {"base": "In", "second": "Sn", "second_percent": 17, "third": "Al", "third_percent": 29, "fourth": "Ga", "fourth_percent": 16}, "nominal_atomic_percent": {"Al": 11.22, "Ga": 6.19, "In": 14.7, "O": 61.32, "Sn": 6.58}, "method": "One cell of this glass, which learned potentials quenched from the melt and DFT then relaxed. One cell's values scatter about the glass's. Springs kept the hot anions from pairing. So fast a quench leaves more disorder than a real glass has, and the composition may really crystallise or unmix. VASP then calculated the cells in r²SCAN+rVV10 at one k-point, without spin. A cell counts as relaxed if no force is over 0.15 eV/Å. A learned potential proposes how the ions follow a strain or a field, and directions in which it slides are pinned. That can leave one cell's modulus a fifth too high. The moduli are Voigt's averages, an upper bound. Neighbours are counted within 1.32 times the cation's usual distance to its three nearest anions, and their means are over the cations. The mean bond length averages each kind of bond's median. The formation energy is from the elements' crystals and molecules, whose runs had their own cutoff and k-meshes, with no correction. The electrons' responses are plain r²SCAN's. The spectrum is of independent electrons on a finer mesh, with the empty bands raised by HSE06's shift. Tauc's line is fitted where α is 30,000 to 200,000 per cm, and no gap is given where it ends well below the cells' lowest transitions. The index is at 633 nm, from ε∞ in a finite field, with that spectrum's dispersion.", "check_against_measurements": {"summary": "Against measurements on dense films and bulk glasses of oxides and oxynitrides, this method's mean error, and its root-mean-square error in a change, were: density 1% low and 5% (45 cases); Young's modulus 18% low and 21% (29 cases); index 1% high and 3% (34 cases); dielectric constant κ 3% low and 37% (76 cases); Tauc gap 13% low and 23% (31 cases, and 1 with no value). Over amorphous materials of all sorts, they were 1% high and 2% for 50 bond lengths, and 1% high and 13% for 53 coordination numbers. No formation energy or thermal conductivity was compared.", "properties": {"density": {"bar": "met", "least_change_taken_as_resolved": "12%"}, "Young's modulus": {"bar": "missed, with an error in a change of 21% (23% among films), against a bar of 11% and 64% for predicting no change", "least_change_taken_as_resolved": "26%"}, "refractive index": {"bar": "missed, with an error in a change of 4.1% among films, against a bar of 3.5% and 19% for predicting no change", "least_change_taken_as_resolved": "7%"}, "dielectric constant κ": {"bar": "missed, with an error in a change of 37% (45% among films), against a bar of 15% and 90% for predicting no change", "least_change_taken_as_resolved": "57%"}, "mean bond length": {"bar": "missed, with an error in a change of 2.7% among films, against a bar of 2% and 22% for predicting no change", "least_change_taken_as_resolved": "4%"}, "mean coordination number": {"bar": "missed, with an error in a change of 13% (15% among films), against a bar of 10% and 69% for predicting no change", "least_change_taken_as_resolved": "17%"}}}, "atoms_in_the_cell": {"Al": 11, "Ga": 6, "In": 15, "O": 60, "Sn": 6}, "density_g_per_cm3": 5.712, "youngs_modulus_gpa": 116.882, "mean_coordination": 5.184, "mean_bond_length_angstrom": 2.021, "formation_energy_ev_per_atom": -2.188, "static_dielectric_constant": 15.087, "refractive_index": 1.97, "bulk_modulus_gpa": 110.609, "shear_modulus_gpa": 44.144, "electronic_dielectric_constant": 3.72, "hse06_gap_between_levels_at_gamma_ev": 2.356, "failures": [], "structure_from_the_learned_potential": {"cubic_cell_side_angstrom": 10.631, "positions_angstrom": {"Al": [[6.258, 1.409, 2.116], [4.505, 3.781, 3.357], [7.741, 4.942, 5.739], [7.656, 4.02, 8.075], [5.345, 6.581, 5.058], [5.264, 0.438, 10.358], [1.858, 4.577, 2.185], [9.708, 2.065, 5.812], [10.194, 4.11, 0.087], [6.87, 1.786, 4.658], [5.084, 9.321, 3.106]], "Ga": [[4.049, 0.622, 5.325], [7.702, 9.169, 10.288], [7.805, 6.14, 10.374], [2.852, 1.776, 1.169], [8.431, 1.591, 9.956], [3.867, 10.591, 8.135]], "In": [[5.738, 7.473, 7.891], [9.252, 3.316, 3.179], [2.644, 7.951, 6.642], [5.163, 6.227, 1.856], [2.915, 5.022, 9.674], [0.096, 0.015, 0.349], [8.885, 6.401, 2.651], [7.414, 8.623, 5.529], [10.545, 8.225, 5.199], [8.496, 10.181, 3.099], [4.415, 3.365, 6.967], [5.691, 3.367, 10.464], [7.11, 0.598, 7.33], [1.683, 10.529, 3.719], [2.096, 7.592, 2.54]], "O": [[3.547, 3.75, 5.02], [2.823, 3.091, 2.567], [10.325, 8.845, 9.717], [8.905, 4.947, 7.166], [1.418, 6.413, 8.886], [8.659, 8.066, 3.922], [6.883, 6.565, 5.992], [8.836, 9.865, 1.03], [3.53, 10.449, 10.03], [2.325, 1.305, 5.062], [3.903, 8.364, 8.509], [10.521, 2.015, 4.212], [5.509, 1.627, 5.976], [4.277, 6.663, 6.454], [3.042, 5.799, 2.477], [7.281, 4.541, 9.711], [5.338, 5.345, 3.847], [1.603, 0.519, 1.674], [9.381, 0.715, 6.812], [2.007, 8.245, 0.529], [9.831, 2.175, 0.333], [0.594, 0.644, 8.997], [6.833, 1.598, 0.325], [0.724, 4.447, 3.512], [6.43, 4.214, 6.813], [0.888, 6.462, 6.112], [8.141, 2.823, 5.408], [0.402, 3.17, 6.428], [7.355, 7.566, 9.323], [3.891, 10.468, 3.647], [1.202, 4.856, 0.58], [5.873, 9.427, 10.564], [5.592, 2.361, 3.51], [9.6, 5.849, 10.067], [4.66, 1.417, 1.109], [5.606, 8.142, 4.278], [7.852, 2.341, 8.392], [1.968, 8.41, 4.38], [9.152, 8.489, 6.751], [10.615, 3.711, 8.989], [3.793, 9.855, 6.46], [1.079, 9.28, 6.808], [10.408, 9.911, 3.844], [5.123, 4.149, 1.6], [4.631, 4.07, 8.924], [0.064, 7.177, 1.871], [8.357, 10.498, 9.123], [4.343, 6.464, 10.474], [2.482, 2.734, 10.287], [8.487, 5.056, 4.162], [6.428, 9.275, 7.205], [2.272, 4.196, 7.775], [5.454, 0.895, 8.68], [4.264, 8.262, 1.932], [7.216, 6.71, 1.388], [3.11, 1.639, 7.599], [7.891, 1.703, 2.937], [6.383, 10.299, 2.49], [9.195, 4.497, 1.528], [7.416, 0.104, 5.005]], "Sn": [[1.629, 3.127, 4.732], [1.518, 2.381, 8.532], [0.36, 5.123, 7.491], [10.143, 9.832, 7.896], [3.917, 8.47, 10.505], [0.434, 7.146, 10.483]]}}, "structure_relaxed_by_dft": {"cubic_cell_side_angstrom": 10.611, "positions_angstrom": {"Al": [[6.257, 1.403, 2.119], [4.502, 3.776, 3.343], [7.732, 4.924, 5.723], [7.637, 4.004, 8.061], [5.329, 6.557, 5.065], [5.285, 0.438, 10.348], [1.865, 4.571, 2.15], [9.697, 2.076, 5.786], [10.169, 4.091, 0.072], [6.859, 1.792, 4.662], [5.053, 9.306, 3.117]], "Ga": [[4.039, 0.644, 5.319], [7.703, 9.122, 10.268], [7.804, 6.096, 10.374], [2.856, 1.744, 1.163], [8.445, 1.586, 9.948], [3.876, 10.548, 8.119]], "In": [[5.7, 7.453, 7.926], [9.235, 3.303, 3.13], [2.638, 7.946, 6.611], [5.152, 6.231, 1.845], [2.921, 5.023, 9.64], [0.125, 10.538, 0.374], [8.864, 6.398, 2.657], [7.38, 8.599, 5.548], [10.515, 8.205, 5.191], [8.472, 10.146, 3.103], [4.399, 3.368, 6.949], [5.661, 3.33, 10.439], [7.106, 0.59, 7.321], [1.671, 10.522, 3.748], [2.067, 7.598, 2.53]], "O": [[3.542, 3.766, 4.999], [2.82, 3.085, 2.562], [10.276, 8.79, 9.685], [8.883, 4.931, 7.158], [1.429, 6.405, 8.842], [8.617, 8.051, 3.928], [6.875, 6.544, 5.977], [8.828, 9.824, 1.04], [3.532, 10.466, 10.052], [2.309, 1.33, 5.073], [3.859, 8.402, 8.497], [10.506, 2.005, 4.178], [5.502, 1.643, 5.975], [4.265, 6.642, 6.47], [3.031, 5.809, 2.446], [7.269, 4.494, 9.711], [5.332, 5.337, 3.836], [1.607, 0.491, 1.689], [9.408, 0.73, 6.8], [1.976, 8.263, 0.513], [9.836, 2.192, 0.365], [0.603, 0.616, 9.023], [6.842, 1.575, 0.338], [0.71, 4.445, 3.458], [6.413, 4.204, 6.798], [0.88, 6.453, 6.086], [8.128, 2.829, 5.4], [0.385, 3.212, 6.369], [7.342, 7.518, 9.303], [3.87, 10.481, 3.624], [1.195, 4.866, 0.554], [5.868, 9.397, 10.541], [5.587, 2.361, 3.508], [9.591, 5.815, 9.997], [4.674, 1.429, 1.115], [5.562, 8.125, 4.288], [7.852, 2.327, 8.376], [1.976, 8.395, 4.38], [9.129, 8.481, 6.75], [10.601, 3.678, 8.961], [3.791, 9.829, 6.421], [1.078, 9.28, 6.784], [10.391, 9.868, 3.814], [5.106, 4.154, 1.585], [4.635, 4.086, 8.897], [0.045, 7.173, 1.85], [8.352, 10.472, 9.106], [4.351, 6.483, 10.419], [2.497, 2.743, 10.277], [8.483, 5.036, 4.146], [6.394, 9.25, 7.231], [2.272, 4.173, 7.748], [5.453, 0.906, 8.672], [4.238, 8.259, 1.933], [7.197, 6.723, 1.391], [3.106, 1.617, 7.595], [7.878, 1.689, 2.949], [6.363, 10.273, 2.504], [9.147, 4.515, 1.494], [7.399, 0.107, 5.028]], "Sn": [[1.626, 3.149, 4.698], [1.526, 2.355, 8.539], [0.354, 5.106, 7.464], [10.129, 9.817, 7.887], [3.895, 8.485, 10.499], [0.438, 7.107, 10.445]]}}, "run_times": ["melt and quench on the learned potential PET-MAD-S 1.6 (with VASP's single points, to correct its pressure), 6 runs (98 to 101 atoms): 2,648 to 4,648 s each on 16 vCPUs (AMD EPYC).", "r²SCAN+rVV10 relaxation in VASP, 6 runs (98 to 101 atoms): 680 to 4,063 s each on 16 vCPUs (AMD EPYC, Intel Xeon).", "r²SCAN response to a field in VASP, 4 runs (98 to 101 atoms): 2,141 to 3,274 s each on 16 vCPUs (AMD EPYC).", "r²SCAN+rVV10 force constants in VASP, 4 runs (98 to 101 atoms): 1,571 to 1,778 s each on 16 vCPUs (AMD EPYC).", "r²SCAN+rVV10 elastic constants in VASP, 6 runs (98 to 101 atoms): 1,661 to 3,698 s each on 16 vCPUs (AMD EPYC, Intel Xeon).", "HSE06 levels in VASP, 4 runs (98 to 101 atoms): 292 to 411 s each on 16 vCPUs (AMD EPYC, Intel Xeon).", "r²SCAN optical spectrum in VASP, 4 runs (98 to 101 atoms): 1,092 to 1,837 s each on 16 vCPUs (AMD EPYC, Intel Xeon)."]}